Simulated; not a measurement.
{"formula": "Ag2ZrS3", "space_group": "C2/m", "property": "band gap under pressure", "method": {"name": "r²SCAN, from cells of slightly less and more volume with the shape and atoms relaxed, at 0 K", "program": "dft", "known_error": "In our tests of r²SCAN on nine mostly stiff crystals without moments, the gap's dE/d ln V was on average 1.0 eV from the measured one and its dE/dP 7 meV per GPa, though a soft crystal's error per GPa can be many times that."}, "notes": ["The remaining notes are on the crystal's structure and ground state.", "r²SCAN puts Cu's and Ag's filled d levels too high, so such a compound's gap is typically 0.6 to 1.1 eV too narrow, and can close."], "structure": {"cell": {"a": 19.239, "b": 3.828, "c": 7.066, "beta": 90.96}, "sites": [["Ag", "4i", 0.0228, 0, 0.3092], ["Ag", "4i", 0.3088, 0, 0.0269], ["Zr", "4i", 0.3458, 0, 0.5637], ["S", "4i", 0.1054, 0, 0.6354], ["S", "4i", 0.2364, 0, 0.3055], ["S", "4i", 0.4174, 0, 0.8519]], "relaxed_in": "r²SCAN", "starting_structure": "a calculated one from the Open Quantum Materials Database"}, "values": {"gap_slope_with_pressure_meV_per_GPa": -69.1, "gap_slope_with_log_volume_eV": 1.74, "least_direct_gap_slope_with_log_volume_eV": 1.28, "hydrostatic_bulk_modulus_GPa": 25.2}, "ground_state": {"method": "r²SCAN", "program": "dft", "energy_above_hull_meV_per_atom": 29, "band_gap_eV": 1.1, "magnetic_order": "none"}, "notes_on_the_results": {"notes": ["With 2% less and more volume (steps of 0.02 in ln V), and the shape and atoms relaxed, the pressure changes by +0.58 and −0.43 GPa, which is a bulk modulus of 25.2 GPa. Each 1% of volume changes a by 0.06%, b by 0.16% and c by 0.77%, and the angles too.", "The r²SCAN gap changes by −38 meV when squeezed and by +32 meV when stretched, so dE/d ln V is 1.74 eV and dE/dP is −69.1 meV per GPa.", "The least direct gap changes by −26 meV when squeezed and by +25 meV when stretched, so its dE/d ln V is 1.28 eV and its dE/dP is −50.6 meV per GPa."]}, "run_times": {"this_property": ["r²SCAN relaxation in a fixed cell, 7 runs (12 atoms, 144 k-points): from 14 s (4 steps) to 25 s (7 steps) on 16 vCPUs (AMD EPYC), summing to 2.1 min.", "r²SCAN single point with band energies, 3 runs (12 atoms, 36 k-points): from 8 s (bands at 45 k-points) to 16 s (bands at 44 k-points) on 4 vCPUs (AMD EPYC), summing to 39 s.", "Together these used 37 vCPU-minutes."]}}